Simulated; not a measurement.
{"material": "amorphous GeO₂", "defect": "W in place of Ge", "method": "These results are calculated by density functional theory, in the hybrid HSE06 unless a key names another functional. The film is modelled by 6 periodic cells, with no surface, which were chosen from 11 for a low energy and a wide gap. First the learned potential PET-MAD-S 1.6 quenched them from the melt at about 60 K/ps, with springs to keep hot anions from pairing. r²SCAN then aged each by keeping whichever of over 100 local disturbances lowered it, and r²SCAN+rVV10 relaxed it to zero stress. Plain r²SCAN then relaxed its atoms once more. Each site is a random Ge atom of a cell. The film only relaxes about the defect, and isn't melted or annealed with it, so an impurity that was there during growth may be bonded otherwise. Our plane-wave PAW DFT code relaxed each charge at fixed volume and spin, first in r²SCAN (500 eV) from distorted starts and from the neighbouring charges' structures, and then in HSE06 (450 eV) from the best of those, at the k-point (¼, ¼, ¼), with Γ too for the band edges. Spin–orbit coupling and zero-point motion are left out. Charged cells have Kumagai and Oba's correction, and vertical levels that of Gake et al., both in our own code, with the film's dielectric constants from perturbation theory in r²SCAN, at Γ in one to three of its cells.", "known_error": "In our tests, mostly on vacancies, H and main-group guests in oxides and nitrides, a site's thermodynamic level in HSE06 moved by 0.05 eV in VASP at the same structures (root mean square), by 0.2 in a cell four times as large, and by 0.2 with 60% more starts, which moved a mean of six sites by 0.1. Most hardly moved, and a few by 1 eV or more. Those starts moved HSE06's vertical levels by 0.4 eV, and formation energies in both HSE06 and r²SCAN by 0.2, apart from two sites in Si₃N₄. Where we compared them, HSE06's gaps of such cells lay from about 1.5 eV under measured ones (SiO₂ and AlN) to about 1 over (Nb₂O₅), so whether a level near an edge is in a real film's gap isn't settled.", "check_against_measurements": "In HSE06, eleven vertical levels in amorphous oxides were 0.9 eV from measured absorption, photoemission and detrapping energies (root mean square), which misses our bar of 0.6, though an absorption also has the attraction that these leave out. The error in a change was 1.2 eV, against 2.1 for predicting none. HSE06's thermodynamic levels in two silicate glasses failed against redox potentials in melts: under 80% of pairs were in order, and changes were worse than predicting none. A melt compensates each charge and these cells don't, and the errors follow the defect's charge, by about 1 eV for each unit.", "definitions": "A level is the Fermi level at which two relaxed charges are equal in energy, whatever barrier lies between them. A vertical level keeps the atoms of its first charge, and has no attraction between electron and hole. Each method's edges are its own highest filled and lowest empty levels of the same cell with nothing added. They can be tail states, and they and the film's own traps can lie on the miscoordinated atoms that a fast quench leaves. U is the level at which a charge gains an electron less that at which it loses one. It is given only at sites where every carrier is on or beside the defect, and the spin on the W changes in both steps with no bond between anions made or broken, so its mean needn't be the difference of the mean levels. A carrier counts as spread if under about half of it lies in a sphere of 15 atoms' volume. So small a cell can't hold a shallow, hydrogen-like state. A state with no unpaired electron is spin-restricted. Each method has its own state of each charge, which is the lowest that it found, except that one with a spread carrier has to be 0.7 eV lower to count, and one with a carrier trapped elsewhere 0.5 eV. Charges that weren't tried can be lower, as the film itself can trap further carriers. A bond is any contact within 0.45 Å of the covalent radii's sum that no third atom bridges at over 80°. Formation energies have the Fermi level at the method's own valence edge, and exchange atoms with bcc W and Ge. They leave out what the glass itself gained, where undoing the defect shows a gain. If the W held all the change, its formal valence would be the charge plus 4. An atom's spin or share is that in its Voronoi cell.", "charges_tried": ["+2", "+1", "0", "−1"], "site": "3 of 6", "place_angstrom": [1.17, 9.81, 10.39], "bonds_of_the_Ge_that_was_there_in_r2scan": "O at 1.73, O at 1.74, O at 1.75, O at 1.76 Å", "the_host_cells_atoms_by_number_of_bonds_in_r2scan": {"Ge": {"4": 36}, "O": {"2": 72}}, "structure_before_relaxing_made_from_the_r2scan_host": {"lattice_angstrom": [[11.871, 0.337, -0.143], [0.337, 11.503, -0.163], [-0.143, -0.163, 11.832]], "positions_angstrom": {"Ge1": [6.49, 5.72, 2.57], "Ge2": [10.63, 5.95, 10.09], "Ge3": [8.64, 4.11, 6.23], "Ge4": [8.66, 0.97, 2.35], "Ge5": [1.53, 6.76, 9.7], "Ge6": [4.38, 7.47, 6.93], "Ge7": [0.75, 2.35, 8.6], "Ge8": [7.07, 1.89, 9.2], "Ge9": [2.0, 2.02, 1.75], "Ge10": [11.28, 3.76, 1.53], "Ge11": [10.43, 9.79, 6.23], "Ge12": [10.94, 9.11, 3.03], "Ge13": [4.74, 0.14, 9.96], "Ge14": [5.95, 2.52, 6.36], "Ge15": [2.96, 2.74, 10.77], "Ge16": [10.2, 1.43, 7.1], "Ge17": [7.87, 9.61, 2.32], "Ge18": [10.35, 2.69, 4.35], "Ge19": [2.46, -0.08, 8.07], "Ge20": [8.98, 5.79, 0.71], "Ge21": [9.36, 3.16, 10.89], "Ge22": [9.09, 7.11, 7.65], "Ge23": [11.99, 11.28, 1.02], "Ge24": [6.32, 7.17, 9.45], "Ge25": [5.7, 9.36, 11.66], "Ge26": [5.48, 4.32, 10.56], "Ge27": [6.53, 2.87, 1.51], "Ge28": [1.08, 4.96, 7.02], "Ge29": [4.41, 2.28, 3.77], "Ge30": [5.75, 7.99, 4.33], "Ge31": [1.73, 9.08, 6.42], "Ge32": [0.99, 6.77, 4.46], "Ge33": [3.48, 6.62, 2.73], "Ge34": [3.84, 4.47, 5.81], "Ge35": [3.2, 8.12, 0.17], "O36": [11.49, 7.48, 3.33], "O37": [11.06, 1.67, 5.58], "O38": [2.1, 1.61, 7.77], "O39": [6.76, 9.13, 3.55], "O40": [5.52, 8.43, 6.01], "O41": [2.46, 7.19, 1.43], "O42": [9.08, 2.77, 7.31], "O43": [4.82, 8.44, 0.72], "O44": [2.28, 10.72, 6.39], "O45": [10.09, 0.27, 1.73], "O46": [4.38, 3.99, 4.21], "O47": [9.88, 4.24, 5.01], "O48": [7.93, 7.46, 8.9], "O49": [0.08, 3.75, 7.76], "O50": [7.67, 6.58, 1.54], "O51": [3.05, 7.05, 10.5], "O52": [8.33, 4.36, -0.11], "O53": [6.54, 6.42, 4.16], "O54": [0.44, 5.8, 10.69], "O55": [4.79, 3.66, 7.03], "O56": [0.74, 8.33, 9.57], "O57": [7.11, 3.57, 5.57], "O58": [8.68, 1.9, 9.9], "O59": [10.59, 2.71, 0.29], "O60": [4.82, 10.84, 11.33], "O61": [4.43, 10.92, 8.32], "O62": [7.86, 1.84, 1.06], "O63": [2.23, 5.81, 3.68], "O64": [4.19, 7.98, 3.56], "O65": [1.06, 0.57, 1.58], "O66": [0.29, 6.03, 5.89], "O67": [5.19, 6.67, 8.23], "O68": [9.32, 8.48, 6.59], "O69": [6.66, 1.46, 7.54], "O70": [6.44, 0.49, 10.02], "O71": [2.78, 1.84, 3.31], "O72": [0.3, 9.51, 2.17], "O73": [10.33, 5.21, 1.71], "O74": [7.35, 9.62, 0.65], "O75": [1.84, 11.0, 9.33], "O76": [2.95, 8.32, 7.47], "O77": [11.46, 2.91, 3.05], "O78": [10.56, 6.72, 8.52], "O79": [6.13, 5.95, 10.69], "O80": [3.72, 4.3, 10.41], "O81": [9.85, 11.31, 6.92], "O82": [3.98, 1.7, 9.82], "O83": [1.92, 5.91, 8.23], "O84": [11.67, 10.81, 11.13], "O85": [1.7, 8.34, 4.85], "O86": [10.59, 10.02, 4.5], "O87": [3.21, 2.17, 0.51], "O88": [3.9, 6.21, 5.83], "O89": [6.46, 3.53, 9.34], "O90": [1.13, 3.53, 1.41], "O91": [9.57, 6.65, 11.31], "O92": [7.99, 11.25, 2.85], "O93": [11.98, 9.39, 6.93], "O94": [5.69, 3.48, 0.15], "O95": [11.3, 1.53, 8.46], "O96": [8.88, 1.99, 3.73], "O97": [5.07, 1.51, 5.2], "O98": [4.82, 5.72, 2.0], "O99": [5.89, 8.75, 10.04], "O100": [9.41, 8.8, 2.23], "O101": [2.19, 4.01, 6.08], "O102": [1.3, 2.78, 10.2], "O103": [5.44, 1.89, 2.43], "O104": [2.25, 9.48, 11.74], "O105": [10.28, 4.25, 9.87], "O106": [7.13, 4.12, 2.59], "O107": [8.41, 5.7, 6.88], "W108": [1.17, 9.81, 10.39]}}, "gap_in_hse06_ev": 5.15, "gap_in_r2scan_ev": 3.84, "levels": [{"charges": "+2/+1", "above_valence_edge_in_hse06_ev": 2.88, "below_conduction_edge_in_hse06_ev": 2.27, "above_valence_edge_in_r2scan_ev": 2.13}, {"charges": "+1/0", "above_valence_edge_in_hse06_ev": 3.48, "below_conduction_edge_in_hse06_ev": 1.67, "above_valence_edge_in_r2scan_ev": 2.45}, {"charges": "0/−1", "above_valence_edge_in_hse06_ev": 4.76, "below_conduction_edge_in_hse06_ev": 0.39, "above_valence_edge_in_r2scan_ev": 3.89}], "vertical_levels": [{"from_charge": "+2", "to_charge": "+1", "above_valence_edge_in_hse06_ev": 4.09, "below_conduction_edge_in_hse06_ev": 1.06}, {"from_charge": "+1", "to_charge": "+2", "above_valence_edge_in_hse06_ev": 1.3, "below_conduction_edge_in_hse06_ev": 3.85}, {"from_charge": "+1", "to_charge": "0", "above_valence_edge_in_hse06_ev": 5.16, "below_conduction_edge_in_hse06_ev": -0.01, "notes_on_hse06": ["Here it lies within the conduction band."]}, {"from_charge": "0", "to_charge": "+1", "above_valence_edge_in_hse06_ev": 0.87, "below_conduction_edge_in_hse06_ev": 4.28}, {"from_charge": "−1", "to_charge": "0", "above_valence_edge_in_hse06_ev": 2.88, "below_conduction_edge_in_hse06_ev": 2.27}], "u_by_charge_in_hse06_ev": {"+1": 0.6, "0": 1.28}, "states_in_hse06": [{"charge": "+2", "unpaired_electrons": 0, "lowest_of_the_charges_tried_at_fermi_levels": "below 2.88 eV", "formation_energy_in_r2scan_ev": -4.44, "correction_included_in_hse06_ev": 1.36, "bonds_of_the_added_W": "O at 1.75, O at 1.76, O at 1.78, O at 1.78 Å", "unpaired_electrons_tried_in_either_method": [0], "starts": {"HSE06": 1, "r²SCAN": 7}, "largest_force_ev_per_angstrom": 0.03, "relaxed_positions_of_atoms_that_moved_over_0.15_angstrom": {"Ge5": [1.61, 6.48, 9.72], "Ge19": [2.59, 0.02, 7.88], "Ge23": [11.89, 11.38, 1.21], "Ge25": [5.82, 9.38, 11.57], "Ge35": [3.42, 7.93, 0.14], "O39": [6.58, 9.2, 3.38], "O43": [4.97, 8.42, 0.65], "O45": [9.94, 0.35, 1.54], "O48": [8.01, 7.19, 9.0], "O56": [0.82, 8.19, 9.68], "O68": [9.35, 8.49, 6.74], "O72": [0.2, 9.6, 2.3], "O73": [10.28, 5.13, 1.83], "O75": [1.9, 10.89, 9.18], "O77": [11.44, 2.71, 3.0], "O84": [11.73, 10.72, 11.24], "O91": [9.69, 6.62, 11.45], "O93": [12.03, 9.5, 7.04], "O104": [2.42, 9.36, 11.56], "O107": [8.58, 5.7, 6.8]}}, {"charge": "+1", "unpaired_electrons": 1, "carriers": "on or beside the defect", "lowest_of_the_charges_tried_at_fermi_levels": "above 2.88 eV and below 3.48 eV", "formation_energy_in_r2scan_ev": -2.31, "correction_included_in_hse06_ev": 0.41, "bonds_of_the_added_W": "O at 1.80, O at 1.80, O at 1.86, O at 1.86 Å", "atoms_with_most_spin": [{"atom": "W108", "spin": 0.73}], "unpaired_electrons_tried_in_either_method": [1], "starts": {"HSE06": 1, "r²SCAN": 11}, "largest_force_ev_per_angstrom": 0.025, "relaxed_positions_of_atoms_that_moved_over_0.15_angstrom": {"Ge5": [1.55, 6.53, 9.74], "Ge19": [2.64, 0.03, 7.84], "O44": [2.45, 10.74, 6.23], "O54": [0.45, 5.65, 10.74], "O56": [0.67, 8.12, 9.58], "O60": [4.75, 10.81, 11.2], "O61": [4.55, 10.99, 8.18], "O75": [2.0, 10.93, 9.1], "O93": [12.08, 9.64, 7.01], "O104": [2.05, 9.46, 11.66], "W108": [1.06, 9.79, 10.12]}}, {"charge": "0", "unpaired_electrons": 0, "carriers": "on or beside the defect", "lowest_of_the_charges_tried_at_fermi_levels": "above 3.48 eV and below 4.76 eV", "formation_energy_in_r2scan_ev": 0.14, "bonds_of_the_added_W": "O at 1.70, O at 1.82, O at 1.83, O at 1.96, Ge at 2.69 Å", "other_minima": [{"uncorrected_energy_over_this_in_hse06_ev": 0.63, "unpaired_electrons": 2}], "unpaired_electrons_tried_in_either_method": [0, 2], "starts": {"HSE06": 2, "r²SCAN": 15}, "largest_force_ev_per_angstrom": 0.017, "relaxed_positions_of_atoms_that_moved_over_0.15_angstrom": {"Ge4": [8.83, 0.97, 2.01], "Ge5": [1.6, 6.6, 9.75], "Ge18": [10.46, 2.76, 4.24], "Ge23": [12.04, 11.23, 0.77], "O39": [6.77, 9.34, 3.61], "O45": [9.98, 0.15, 1.06], "O51": [3.08, 6.93, 10.59], "O53": [6.64, 6.56, 4.12], "O56": [0.83, 8.19, 9.62], "O62": [7.78, 1.85, 0.93], "O65": [0.8, 0.7, 1.8], "O72": [0.2, 9.63, 2.19], "O74": [7.28, 9.74, 0.74], "O77": [11.7, 3.29, 3.17], "O84": [11.0, 10.52, 9.81], "O87": [3.12, 1.96, 0.46], "O89": [6.38, 3.46, 9.45], "O92": [8.26, 11.35, 2.81], "O94": [5.6, 3.56, 0.29], "O96": [9.22, 2.14, 3.23], "O104": [2.03, 9.32, 11.68], "W108": [0.76, 9.89, 10.3]}}, {"charge": "−1", "unpaired_electrons": 1, "carriers": "on or beside the defect", "lowest_of_the_charges_tried_at_fermi_levels": "above 4.76 eV", "formation_energy_in_r2scan_ev": 4.03, "correction_included_in_hse06_ev": 0.12, "bonds_of_the_added_W": "O at 1.69, O at 1.90, O at 1.92, O at 2.12, Ge at 2.62 Å", "atoms_with_most_spin": [{"atom": "W108", "spin": 0.79}], "unpaired_electrons_tried_in_either_method": [1, 3], "starts": {"HSE06": 1, "r²SCAN": 17}, "largest_force_ev_per_angstrom": 0.041, "relaxed_positions_of_atoms_that_moved_over_0.15_angstrom": {"Ge2": [10.66, 6.1, 10.02], "Ge4": [8.79, 0.95, 1.99], "Ge5": [1.65, 6.82, 9.4], "Ge10": [11.38, 3.95, 1.59], "Ge11": [10.21, 9.74, 6.21], "Ge19": [2.34, -0.12, 8.28], "Ge20": [9.08, 5.96, 0.7], "Ge21": [9.39, 3.31, 10.95], "Ge23": [12.06, 11.34, 0.81], "Ge25": [5.55, 9.28, 11.61], "Ge28": [1.05, 4.84, 6.85], "Ge31": [1.57, 8.8, 7.0], "Ge35": [3.04, 7.81, 0.06], "O36": [11.62, 7.7, 3.38], "O39": [6.77, 9.28, 3.48], "O41": [2.54, 6.8, 1.35], "O43": [4.53, 8.5, 0.64], "O44": [1.87, 10.52, 6.86], "O45": [9.99, 0.25, 1.01], "O47": [9.72, 4.19, 4.95], "O48": [7.94, 7.29, 9.05], "O51": [3.12, 6.92, 10.33], "O52": [8.38, 4.56, -0.12], "O53": [6.66, 6.57, 4.14], "O54": [0.47, 6.11, 10.48], "O56": [1.2, 8.47, 8.93], "O58": [8.69, 2.06, 9.97], "O59": [10.6, 2.92, 0.39], "O62": [7.85, 1.98, 0.92], "O65": [0.76, 0.83, 1.88], "O66": [0.18, 5.79, 5.71], "O67": [5.4, 6.59, 8.07], "O68": [8.98, 8.53, 6.64], "O72": [0.17, 9.87, 2.37], "O73": [10.44, 5.42, 1.68], "O74": [7.2, 9.42, 0.6], "O75": [1.82, 11.15, 9.65], "O76": [3.22, 8.29, 7.6], "O77": [11.58, 3.29, 3.19], "O79": [5.96, 5.96, 10.74], "O80": [3.63, 4.26, 10.52], "O83": [1.91, 5.87, 7.98], "O84": [10.87, 10.08, 9.96], "O85": [1.86, 8.12, 5.38], "O86": [10.23, 10.02, 4.49], "O87": [3.1, 2.03, 0.51], "O88": [4.09, 6.16, 5.76], "O89": [6.38, 3.53, 9.48], "O91": [9.68, 6.8, 11.3], "O92": [8.05, 11.3, 2.51], "O93": [11.66, 9.01, 6.73], "O94": [5.63, 3.59, 0.32], "O96": [9.14, 1.89, 3.4], "O104": [1.59, 8.75, 11.67], "O105": [10.37, 4.37, 9.94], "W108": [0.65, 9.85, 10.44]}}]}